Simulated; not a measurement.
{"formula": "CeO2", "space_group": "Fm-3m", "property": "electronic permittivity and Born charges", "method": {"name": "HSE06 perturbation theory, with the ions held, on the structure from r²SCAN", "program": "dft", "known_error": "In our tests of HSE06 on 19 crystals without moments, the electronic permittivity was typically 2% from the measured one, and at worst 35% too low."}, "notes": ["The indices and the reflectance, at normal incidence, hold well below the gap and above the vibrations, and the polarisability is by Clausius and Mossotti's relation.", "The structure's stability wasn't tested in HSE06.", "The remaining notes are on the crystal's structure and ground state.", "The gap in r²SCAN is typically 20 to 30% too narrow, by our tests."], "structure": {"cell": {"a": 5.438}, "sites": [["Ce", "4a", 0, 0, 0], ["O", "8c", 0.25, 0.25, 0.25]], "relaxed_in": "r²SCAN", "starting_structure": "a measured one from the Crystallography Open Database"}, "values": {"electronic_permittivity": 5.73, "refractive_index": 2.39, "principal_refractive_indices": [2.393, 2.393, 2.393], "birefringence": 0.0, "reflectance_below_the_gap": 0.169, "electronic_polarisability_Å3_per_formula_unit": 5.87, "electronic_permittivity_tensor": [[5.73, 0, 0], [0, 5.73, 0], [0, 0, 5.73]], "born_charges_e": [{"site": "Ce", "mean": 5.68}, {"site": "O", "mean": -2.84}]}, "measured": ["The measured electronic permittivity is 5.31, by optical transmission and reflection, on a quasi-single crystal (quoted by Zhang et al., Chemistry of Materials, 2022).", "Measured: electronic permittivity 5.31 (single crystal, transmissivity and reflectivity).", "Measured: electronic permittivity 5.31 (fluorite).", "Measured: refractive index 2.2 (fluorite, infrared).", "Measured: refractive index 2.2 (cubic, at 5000 nm).", "Measured: refractive index 2.1 (infrared)."], "ground_state": {"method": "r²SCAN", "program": "dft", "energy_above_hull_meV_per_atom": 0, "magnetic_order": "none"}, "run_times": {"this_property": ["HSE06 single point (3 atoms, 5×5×5 k-mesh): 5 s on 16 vCPUs (Intel Xeon).", "HSE06 DFPT permittivity and Born charges with their ground state (3 atoms, 5×5×5 k-mesh): 8 s on 16 vCPUs (Intel Xeon).", "Together these used 3.5 vCPU-minutes."]}}